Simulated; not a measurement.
{"formula": "EuNi12B6", "space_group": "R-3m", "property": "Mössbauer parameters", "of": {"nucleus": "151Eu"}, "method": {"name": "r²SCAN", "program": "dft", "known_error": "In our tests its isomer shifts missed 26 measured ones by 1.3 mm/s on average, of a range of 14."}, "notes": ["The parameters are for atoms at rest. Velocities are for the γ ray of 21.54 keV. The coupling is eQVzz, for the ground level's tabulated quadrupole moment Q of +903 mb (Stone, IAEA, INDC(NDS)-0833, 2021).", "The isomer shift is against EuF₃, from the density at the nucleus by a straight line that is fitted to the measured shifts of 26 sites. It spreads the shifts of Eu(II) about half as widely again as they are measured. For Eu(III) it has held only in oxides and a fluoride. Beside Cl and Br, r²SCAN left that ion partly divalent, and its shift 4 mm/s too low. We haven't compared this nucleus's calculated couplings with measured ones.", "Spin–orbit coupling is left out, which can move the gradients at and beside Eu. In our tests it moved some heavy elements' by next to nothing, and Bi's in Bi₂Se₃ by over half.", "The gradients are those of the magnetic state, whose order, uneven filling of the orbitals or slight distortion can give a site a gradient or an asymmetry that the structure's symmetry forbids.", "In a metal, Eu that is really trivalent or of intermediate valence can come out too nearly divalent, with a shift that is several mm/s too low.", "The remaining notes are on the crystal's structure and ground state.", "r²SCAN puts Eu's filled 4f levels too high, which narrows the gap of a compound of divalent Eu or closes it, and its volume can be 5% too small. It also binds trivalent Eu too weakly, by about 0.6 eV for each Eu atom beyond its usual error, in our test against measurement.", "r²SCAN can choose the wrong magnetic order in a metal."], "caution": "The crystal's structure or ground state is in some doubt; see the notes after the results.", "values": {"sites": {"Eu": {"isomer_shift_mm_per_s": -7.3, "quadrupole_coupling_mm_per_s": -3.52, "Vzz_1e21_V_per_m2": -2.8, "asymmetry": 0, "Vzz_axis": "along c"}}}, "structure": {"cell": {"a": 9.476, "c": 7.351}, "sites": [["Eu", "3a", 0, 0, 0], ["Ni", "18g", 0.3684, 0, 0.5], ["Ni", "18h", 0.0902, 0.9098, 0.3685], ["B", "18h", 0.1428, 0.8572, 0.624]], "relaxed_in": "r²SCAN", "starting_structure": "a measured one from the Crystallography Open Database"}, "ground_state": {"method": "r²SCAN", "program": "dft", "energy_above_hull_meV_per_atom": 0, "magnetic_order": "antiferromagnetic", "kind_of_order_is_decided_in_this_method": false}, "notes_on_the_results": {"notes": ["No hyperfine field is given, since in our tests at Eu and Gd its contact part was 3 to 8 times the whole measured field.", "The remaining notes are on the crystal's structure and ground state.", "Learned potentials relaxed some other structures of this formula and put them higher, and DFT didn't calculate them, so one may still be lower.", "The magnetic order is undecided, since the lowest states are too close to rank with confidence."]}, "run_times": {"this_property": ["r²SCAN single point with electric field gradients, 2 runs (38 atoms, spin-polarised): 98 s (175 k-points) and 1.8 min (7×7×7 k-mesh) on 16 vCPUs (AMD EPYC)."]}}